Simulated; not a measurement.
{"material": "amorphous SiO₂/largely crystalline HfO₂ with an oxide layer of Ba", "family": "dipole layers between amorphous silica and largely crystalline hafnia", "design": {"dopant": "Ba", "codopant": null, "share": 50}, "added_cations_1e14_per_cm2": {"Ba": 7.26}, "method": "Learned potentials made this structure. NEP89 quenched the two films, and PET-MAD relaxed them, and then, with every mass set to 25 u, melted the middle of the stack at 5000 K, held it at 3200 K for 4.5 ps, cooled it to 1400 K in 9 ps and then to 100 K, and relaxed it. r²SCAN at 500 eV (PAW, Γ point, dipole correction) then relaxed it for up to 12 steps, towards 0.12 eV/Å. Atoms tagged 0 stayed where the potentials put them, and those tagged 2 moved as one body. The undoped stacks' and crystalline oxides' values were calculated beforehand in the DFT code, with the same PAW files. A threshold shift is the vacuum step of a blank, which is the same stack with a layer of HfO₂, less this stack's.", "check_against_measurements": "This method missed its check: for six elements, differences between mean shifts were 0.32 V off, where 0.25 was allowed and predicting no change gives 0.44. That supports a large change's direction, and not its size. The other quantities are unchecked. No measured shift was compared for Ba.", "limits": "There is no silicon channel, gate metal or fixed charge, and the layer was put at the interface by hand. The potentials have no explicit long-range electrostatics. PET-MAD's energies favour large dipoles more than r²SCAN's do, so it probably exaggerates differences between layers. The slab's free faces can set its gap. The melt's height is fixed by an assumed volume for each oxide, which the added thickness mostly repeats.", "note": "This is one small glass. Its step scatters from glass to glass by 0.6 to 1.2 V, depending on the layer, so only the mean of many is a prediction. A state's shares are as the DFT code divides it among the atoms, and another division would give other shares.", "zero_of_the_shifts": "The blank only adds HfO₂ to HfO₂, which should shift nothing, yet its vacuum step lies 0.26 ± 0.05 V from that of the stack with no layer, for an unknown cause. So the zero of these shifts is unsure by about that much, and those from the blank were mostly more negative than the measured ones.", "threshold_shift_of_all_cells_V": {"mean": -1.329, "standard_error": 0.079, "cells": 126, "mean_from_the_stack_with_no_layer": -1.066}, "r2SCAN": {"vacuum_step_hafnia_less_silica_eV": -1.015, "slab_gap_eV": 3.643, "highest_filled_state_shares": {"Si": 0.0, "O": 0.86, "Hf": 0.0, "Ba": 0.14}, "lowest_empty_state_shares": {"Si": 0.0, "O": 0.39, "Hf": 0.6, "Ba": 0.0}, "threshold_shift_V": -0.403, "largest_force_left_eV_per_angstrom": 0.118, "dopants": {"Ba": {"effective_coordination_number": 5.1, "oxygen_bond_angstrom": 2.679, "share_of_its_oxygens_on_Si": 0.61, "share_of_its_oxygens_on_Hf": 0.48}}, "Si_O_Si_bridges": 43, "oxygens_on_one_Si": 11, "O_O_bonds": 0}, "structure_from_the_learned_potentials": {"cell_angstrom": [10.5, 10.5, 30.0], "elements": "Si O O Si Si Si Si O O Si Si O Si O O O O O O Si O O Si O O O O Si O Si O Si O O O O O O Si O O O Si O Si O Si Si O Si O Si Si O O Si O O O O O O O Si O Si O O O O O O O O O Hf Hf Hf O O O Hf O Hf O Hf O Hf Hf Hf O O O Hf O O Hf Hf O O Hf Hf O O O Hf O O Hf O O Hf O O O O O Hf Hf O O Hf O O Hf O O Hf Hf O O O O O O O O O O O Hf O O O Ba Ba Ba O Ba Ba Ba O Ba O O O O O Ba O", "tags": "0001100000110101011101100110010111110111010011111000110111100100101010101212122222122221221121121121212111221112112121221122122221112112112111221111111111111111", "positions_angstrom": [[0.76, 0.581, 6.08], [4.452, 4.374, 8.246], [8.65, 3.185, 6.969], [3.767, 2.251, 11.29], [0.252, 5.12, 10.151], [4.683, 7.5, 6.779], [5.706, 1.906, 6.172], [0.191, 9.733, 6.786], [2.17, 0.05, 5.427], [8.631, 1.666, 6.38], [6.263, 7.221, 10.714], [3.88, 5.9, 10.064], [9.533, 9.768, 7.929], [1.27, 8.851, 17.096], [4.379, 6.017, 6.166], [2.716, 1.891, 12.537], [1.183, 1.844, 7.005], [8.521, 3.035, 11.736], [1.6, 0.515, 14.577], [6.785, 10.425, 13.947], [5.341, 3.475, 5.908], [5.939, 10.422, 9.625], [6.089, 1.761, 15.346], [3.704, 10.429, 7.682], [3.813, 7.754, 8.135], [4.867, 8.057, 10.528], [10.326, 6.619, 10.756], [9.352, 4.511, 7.573], [2.787, 3.875, 6.269], [1.607, 1.884, 13.756], [4.206, 8.718, 5.789], [1.722, 3.09, 16.48], [10.371, 9.88, 9.269], [1.21, 4.491, 17.162], [7.656, 9.192, 14.422], [6.345, 10.498, 12.39], [7.197, 1.58, 5.63], [7.244, 8.471, 11.094], [3.048, 4.561, 9.417], [6.34, 6.061, 11.804], [8.646, 0.603, 7.622], [3.243, 3.726, 10.825], [1.56, 3.396, 7.216], [2.054, 3.38, 8.762], [3.57, 7.448, 9.733], [0.414, 4.04, 11.348], [0.951, 7.745, 11.406], [10.052, 2.697, 11.796], [2.193, 8.062, 10.362], [7.62, 7.162, 7.928], [9.89, 1.242, 5.387], [4.726, 0.668, 8.712], [6.883, 10.053, 10.918], [0.086, 2.253, 13.283], [8.622, 8.436, 7.925], [9.974, 10.4, 10.733], [6.994, 6.644, 9.342], [3.825, 1.307, 9.926], [3.197, 2.645, 16.943], [9.582, 4.357, 9.169], [0.354, 4.46, 6.937], [0.019, 9.141, 11.65], [4.675, 0.869, 5.452], [4.265, 4.461, 6.621], [8.366, 0.172, 10.753], [3.661, 10.243, 6.057], [1.627, 5.548, 9.427], [8.454, 5.859, 7.344], [1.348, 7.2, 12.841], [5.608, 1.663, 7.789], [7.51, 1.334, 14.602], [6.298, 7.531, 7.041], [0.72, 1.886, 17.024], [6.617, 1.575, 24.611], [7.348, 3.274, 18.969], [5.179, 1.574, 23.085], [6.234, 1.521, 19.039], [10.434, 5.069, 23.081], [6.291, 10.323, 22.798], [9.062, 5.068, 24.549], [3.765, 6.829, 22.606], [10.429, 1.573, 23.082], [9.964, 3.369, 18.964], [5.176, 8.575, 23.091], [3.763, 10.327, 22.603], [7.764, 10.322, 24.183], [9.023, 3.314, 22.598], [3.979, 6.894, 20.475], [7.767, 6.821, 24.184], [7.767, 3.318, 24.181], [0.197, 6.785, 18.991], [9.535, 6.304, 15.252], [3.806, 8.579, 24.563], [0.903, 4.872, 19.254], [6.036, 1.893, 16.943], [9.017, 6.824, 22.599], [3.788, 10.174, 20.381], [8.647, 10.239, 20.394], [1.365, 8.574, 24.61], [8.042, 6.333, 18.637], [2.514, 6.824, 24.188], [8.649, 3.27, 20.548], [6.3, 3.322, 22.79], [10.112, 1.551, 20.894], [4.956, 8.633, 21.023], [3.727, 3.514, 20.448], [1.05, 3.321, 22.79], [6.622, 5.07, 24.611], [0.608, 1.581, 19.116], [2.074, 0.202, 19.391], [6.359, 5.049, 17.087], [2.516, 3.321, 24.184], [4.811, 3.637, 18.797], [10.049, 10.299, 18.818], [1.043, 6.823, 22.797], [4.842, 10.426, 18.745], [1.041, 10.324, 22.797], [8.959, 6.816, 20.39], [2.512, 10.325, 24.187], [9.058, 8.573, 24.554], [10.271, 5.022, 20.945], [4.742, 4.034, 16.6], [3.807, 1.574, 24.56], [3.772, 3.32, 22.602], [6.426, 5.14, 19.157], [6.292, 6.824, 22.8], [1.37, 5.071, 24.61], [10.428, 8.574, 23.083], [5.183, 5.071, 23.086], [2.683, 8.338, 19.919], [7.503, 1.49, 20.752], [7.555, 0.138, 18.62], [9.013, 10.324, 22.596], [5.036, 5.067, 20.979], [4.674, 1.62, 20.764], [6.618, 8.573, 24.613], [5.139, 6.733, 18.922], [7.767, 8.46, 20.284], [1.365, 1.577, 24.612], [7.728, 5.1, 20.796], [0.922, 8.745, 19.037], [2.633, 5.37, 20.119], [3.811, 5.072, 24.555], [9.057, 1.568, 24.556], [8.786, 4.454, 16.559], [9.892, 10.399, 15.741], [1.461, 6.706, 15.428], [10.249, 8.618, 20.887], [6.704, 8.374, 17.774], [4.308, 4.878, 13.061], [3.222, 0.056, 16.574], [0.088, 1.368, 10.953], [8.696, 6.984, 13.118], [1.952, 2.986, 19.713], [5.216, 2.581, 11.853], [5.397, 0.306, 14.849], [5.447, 3.152, 14.86], [3.791, 5.354, 15.609], [6.796, 3.678, 10.172], [1.808, 3.159, 14.833]]}, "structure_after_r2SCAN": {"cell_angstrom": [10.5, 10.5, 30.0], "elements": "Si O O Si Si Si Si O O Si Si O Si O O O O O O Si O O Si O O O O Si O Si O Si O O O O O O Si O O O Si O Si O Si Si O Si O Si Si O O Si O O O O O O O Si O Si O O O O O O O O O Hf Hf Hf O O O Hf O Hf O Hf O Hf Hf Hf O O O Hf O O Hf Hf O O Hf Hf O O O Hf O O Hf O O Hf O O O O O Hf Hf O O Hf O O Hf O O Hf Hf O O O O O O O O O O O Hf O O O Ba Ba Ba O Ba Ba Ba O Ba O O O O O Ba O", "tags": "0001100000110101011101100110010111110111010011111000110111100100101010101212122222122221221121121121212111221112112121221122122221112112112111221111111111111111", "positions_angstrom": [[0.76, 0.581, 6.08], [4.452, 4.374, 8.246], [8.65, 3.185, 6.969], [3.84, 2.255, 11.215], [0.28, 5.15, 10.113], [4.683, 7.5, 6.779], [5.706, 1.906, 6.172], [0.191, 9.733, 6.786], [2.17, 0.05, 5.427], [8.631, 1.666, 6.38], [6.309, 7.251, 10.7], [3.874, 5.922, 10.069], [9.533, 9.768, 7.929], [1.612, 9.121, 16.87], [4.379, 6.017, 6.166], [2.769, 1.873, 12.392], [1.183, 1.844, 7.005], [8.612, 3.151, 11.792], [1.804, 0.654, 14.513], [6.962, 10.539, 13.865], [5.341, 3.475, 5.908], [5.946, 10.419, 9.6], [6.44, 2.04, 15.078], [3.704, 10.429, 7.682], [3.813, 7.754, 8.135], [4.896, 8.063, 10.531], [10.346, 6.658, 10.688], [9.352, 4.511, 7.573], [2.787, 3.875, 6.269], [1.776, 1.996, 13.664], [4.206, 8.718, 5.789], [2.172, 3.343, 16.238], [10.378, 9.943, 9.258], [1.66, 4.748, 16.904], [7.774, 9.308, 14.45], [6.394, 10.454, 12.353], [7.197, 1.58, 5.63], [7.318, 8.498, 10.992], [3.068, 4.573, 9.387], [6.41, 6.125, 11.817], [8.646, 0.603, 7.622], [3.327, 3.732, 10.767], [1.56, 3.396, 7.216], [2.054, 3.38, 8.762], [3.593, 7.471, 9.729], [0.497, 4.087, 11.312], [0.972, 7.785, 11.33], [10.129, 2.774, 11.832], [2.209, 8.117, 10.294], [7.62, 7.162, 7.928], [9.89, 1.242, 5.387], [4.726, 0.668, 8.712], [6.92, 10.074, 10.866], [0.22, 2.394, 13.319], [8.622, 8.436, 7.925], [9.991, 10.454, 10.725], [6.992, 6.628, 9.329], [3.809, 1.291, 9.888], [3.657, 2.895, 16.653], [9.582, 4.357, 9.169], [0.354, 4.46, 6.937], [0.024, 9.168, 11.616], [4.675, 0.869, 5.452], [4.265, 4.461, 6.621], [8.384, 0.24, 10.717], [3.661, 10.243, 6.057], [1.646, 5.567, 9.365], [8.454, 5.859, 7.344], [1.434, 7.227, 12.732], [5.608, 1.663, 7.789], [7.782, 1.466, 14.291], [6.298, 7.531, 7.041], [1.168, 2.158, 16.807], [7.115, 1.903, 24.314], [7.829, 3.605, 18.683], [5.677, 1.902, 22.788], [6.735, 1.829, 18.732], [10.932, 5.397, 22.784], [6.789, 10.651, 22.501], [9.56, 5.396, 24.252], [4.263, 7.157, 22.308], [10.927, 1.901, 22.785], [10.438, 3.673, 18.696], [5.675, 8.903, 22.794], [4.261, 10.655, 22.306], [8.262, 10.65, 23.886], [9.522, 3.642, 22.3], [4.479, 7.215, 20.171], [8.265, 7.15, 23.886], [8.266, 3.647, 23.884], [0.688, 7.089, 18.739], [9.804, 6.502, 15.159], [4.304, 8.907, 24.266], [1.388, 5.18, 18.979], [6.589, 2.28, 16.66], [9.515, 7.152, 22.301], [4.306, 10.495, 20.086], [9.128, 10.557, 20.103], [1.863, 8.902, 24.313], [8.519, 6.634, 18.35], [3.012, 7.152, 23.89], [9.127, 3.594, 20.266], [6.798, 3.65, 22.493], [10.596, 1.877, 20.629], [5.455, 8.951, 20.727], [4.221, 3.841, 20.155], [1.549, 3.649, 22.493], [7.121, 5.398, 24.314], [1.107, 1.896, 18.88], [2.56, 0.501, 19.144], [6.806, 5.363, 16.775], [3.014, 3.65, 23.887], [5.277, 3.95, 18.494], [10.538, 10.625, 18.566], [1.542, 7.152, 22.5], [5.341, 10.75, 18.442], [1.54, 10.653, 22.5], [9.438, 7.116, 20.09], [3.01, 10.653, 23.89], [9.556, 8.902, 24.256], [10.756, 5.328, 20.658], [5.182, 4.334, 16.337], [4.305, 1.902, 24.262], [4.27, 3.648, 22.304], [6.905, 5.463, 18.857], [6.79, 7.153, 22.502], [1.869, 5.399, 24.313], [10.926, 8.902, 22.786], [5.681, 5.399, 22.789], [3.218, 8.654, 19.562], [7.989, 1.8, 20.444], [8.06, 0.455, 18.288], [9.512, 10.652, 22.299], [5.537, 5.39, 20.675], [5.183, 1.944, 20.469], [7.116, 8.901, 24.316], [5.621, 7.055, 18.61], [8.274, 8.776, 19.976], [1.863, 1.905, 24.314], [8.207, 5.424, 20.513], [1.399, 9.054, 18.82], [3.135, 5.688, 19.803], [4.309, 5.401, 24.258], [9.555, 1.896, 24.259], [9.185, 4.515, 16.318], [10.153, 10.641, 15.729], [1.718, 6.968, 15.3], [10.742, 8.941, 20.613], [7.192, 8.65, 17.42], [4.273, 5.01, 12.902], [3.566, 0.266, 16.38], [0.106, 1.406, 11.014], [8.772, 7.114, 13.125], [2.438, 3.305, 19.459], [5.297, 2.545, 11.761], [5.646, 0.581, 14.772], [5.792, 3.421, 14.575], [4.101, 5.61, 15.423], [6.876, 3.726, 10.212], [2.161, 3.341, 14.588]]}, "run_times": ["melt and quench of 2 cells with the learned potential PET-MAD, 64 runs (160 atoms): 2,282 to 7,462 s each on 4 vCPUs (AMD EPYC, Intel Xeon).", "r²SCAN relaxation, 126 runs (160 atoms): 100 to 864 s each on 16 vCPUs (AMD EPYC, Intel Xeon).", "HSE06 single point, 4 runs (160 atoms): 441 to 710 s each on 16 vCPUs (AMD EPYC, Intel Xeon)."]}